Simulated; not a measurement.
{"formula": "Rb2ZnSn", "space_group": "Cmcm", "property": "relaxed structure and formation energy", "method": {"name": "r²SCAN", "program": "dft", "known_error": "On alloys and other crystals with few anions or none in our tests, it missed measured formation enthalpies by 0.05 eV per atom and volumes by 1.5% on average. Its competing phases and elements may have used any of our builds. Put on one zero, their energies agreed within 0.13 meV per atom in nine of ten, but about one magnetic run in fifty ended in another state."}, "notes": ["A learned potential took the relaxation's first steps, and DFT finished it. No distortion of lower symmetry was looked for, except any that an order of spins or orbitals brings, so the crystal may be unstable against one.", "The values with spin–orbit coupling rest on a further run, with no atom moved. All the others leave it out.", "The hull is built from a list of measured and predicted phases of these elements, in the same method. Most of those were relaxed by a learned potential and then loosely by DFT, which in a few left the potential's cell as it was.", "The formation energy is relative to bcc Rb, hcp Zn and grey Sn.", "Our list of phases has no other structure of this formula, so none was compared."], "caution": "Some of these results are doubtful; see the notes after them.", "structure": {"cell": {"a": 11.403, "b": 8.259, "c": 6.721}, "sites": [["Rb", "8g", 0.1665, 0.3455, 0.25], ["Zn", "4a", 0, 0, 0], ["Sn", "4c", 0, 0.7623, 0.25]], "relaxed_in": "r²SCAN", "before_relaxation": {"source": "a calculated one, made by putting other elements into a structure from the Materials Project or the Crystallography Open Database and relaxing it with the learned potential PET-OMat", "space_group": "Cmcm", "cell": {"a": 11.6, "b": 8.435, "c": 6.667}, "sites": [["Rb", "8g", 0.169, 0.3462, 0.25], ["Zn", "4a", 0, 0, 0], ["Sn", "4c", 0, 0.7573, 0.25]]}}, "values": {"formation_energy_eV_per_atom": -0.234, "energy_above_hull_meV_per_atom": 0, "cohesive_energy_eV_per_atom": 1.79, "band_gap_eV": 0.65, "gap_is_direct": false, "least_direct_gap_eV": 0.78, "density_g_per_cm3": 3.73, "volume_Å3_per_atom": 39.56, "magnetic_order": "none", "formation_energy_with_spin_orbit_eV_per_atom": -0.235, "band_gap_with_spin_orbit_eV": 0.66, "least_direct_gap_with_spin_orbit_eV": 0.78, "dimensions_of_bonding": 3, "is_polar": false, "nearest_neighbours_Å": {"Zn–Sn": 2.58, "Rb–Rb": 3.8}, "neighbours": {"Rb": "7 Rb at 3.80 to 4.55 Å, 2 Zn at 3.82 Å and 4 Sn (1 at 3.86, 1 at 3.93 and 2 at 3.96 Å) [2 more Zn at 4.35 Å]", "Zn": "2 Sn at 2.58 Å (180° apart), 2 Zn at 3.36 Å and 4 Rb at 3.82 Å", "Sn": "2 Zn at 2.58 Å (81° apart) and 8 Rb (2 at 3.86, 2 at 3.93 and 4 at 3.96 Å)"}, "lowest_mixture_of_other_formulas": [{"formula": "RbSn", "space_group": "I4_1/acd", "share_of_atoms": 0.5, "formation_energy_eV_per_atom": -0.374, "structure_is_from": "the Materials Project"}, {"formula": "RbZn13", "space_group": "Fm-3c", "share_of_atoms": 0.269, "formation_energy_eV_per_atom": -0.082, "structure_is_from": "the Materials Project"}, {"formula": "Rb", "share_of_atoms": 0.231}], "energy_above_that_mixture_meV_per_atom": -25}, "notes_on_the_results": {"notes": ["With a gap as narrow as this crystal's, r²SCAN can put the wrong valley lowest, as it does in Ge.", "The relaxed crystal is itself among the listed phases, one from OQMD.", "No moments survive from a start with parallel spins.", "The band gap is indirect, from the zone-boundary point k = (1, 0, 0) to Γ. The least direct gap lies at Γ. Here k is in the reciprocal axes of the conventional cell.", "At its size, the gap in r²SCAN is typically 20 to 40% too narrow, by our tests, and can be under half the real one."]}, "run_times": {"relaxation_and_ground_state": ["r²SCAN single point, 3 runs (8 atoms): from 7 s (36 k-points) to 19 s (192 k-points) on 4 vCPUs, summing to 35 s.", "r²SCAN relaxation (8 atoms, 72 k-points, 5 steps): 13 s on 4 vCPUs (AMD EPYC).", "r²SCAN relaxation (8 atoms, 144 k-points, 4 steps): 11 s on 16 vCPUs (AMD EPYC).", "r²SCAN single point with band energies (8 atoms, 72 k-points, bands at 84 k-points): 7 s on 16 vCPUs (AMD EPYC).", "r²SCAN single point with band energies (8 atoms, 72 k-points, bands at 8 k-points): 10 s on 4 vCPUs (AMD EPYC).", "r²SCAN+SOC single point with band energies (8 atoms, 36 k-points, bands at 12 k-points): 9 s on 16 vCPUs (Intel Xeon).", "Together these used 11 vCPU-minutes."]}}